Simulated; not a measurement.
{"formula": "CsMnRu2O8", "space_group": "P-1", "property": "magnetic ground state among collinear orders", "method": {"name": "r²SCAN", "program": "dft", "known_error": "On insulators without a U in our tests, it told rightly whether a magnet has a net moment or is an antiferromagnet in 124 of 135, missed measured ordered moments by 0.4 μB on average, and gave an order to 9 of 22 that really have none. Its competing phases and elements may have used any of our builds. Put on one zero, their energies agreed within 0.13 meV per atom in nine of ten, but about one magnetic run in fifty ended in another state."}, "notes": ["The moments are spins alone, and a site's is that within a sphere whose radius is about 0.4 of its atom's shortest bond. That holds only a third to three quarters of a 4d or 5d ion's spin.", "A label such as O2 counts that element's sites, in the structure's order."], "caution": "Some of these results are doubtful; see the notes after them.", "structure": {"cell": {"a": 4.965, "b": 5.092, "c": 8.654, "alpha": 81.93, "beta": 82.79, "gamma": 69.71}, "sites": [["Cs", "1a", 0, 0, 0], ["Mn", "1b", 0, 0, 0.5], ["Ru", "2i", 0.3972, 0.3916, 0.3098], ["O", "2i", 0.2236, 0.7723, 0.6708], ["O", "2i", 0.2291, 0.2334, 0.4745], ["O", "2i", 0.2761, 0.7542, 0.3338], ["O", "2i", 0.3149, 0.3411, 0.1308]], "relaxed_in": "r²SCAN", "starting_structure": "a calculated one from the Alexandria database"}, "values": {"magnetic_order": "antiferromagnetic", "kind_of_order_is_decided_in_this_method": true, "net_moment_μB_per_formula_unit": 0.0, "site_moments_μB": {"Mn": [3.09, -3.09], "Ru": [0.62, -0.62], "O2": [0.18, -0.18], "O4": [0.18, -0.18], "O1": [0.07, -0.07], "O3": [0.14, -0.14]}, "list_of_orders": [{"order": "the ground state's order (spins opposed in all of the Mn–Ru pairs at 3.40 Å, half at 3.49 Å and all of the Ru–Ru pairs at 5.36 Å)", "energy_meV_per_magnetic_atom": -134}, {"order": "spins opposed in all of the Mn–Ru pairs at 3.40 Å, half at 3.49 Å and none of the Ru–Ru pairs at 5.36 Å", "energy_meV_per_magnetic_atom": -134}, {"order": "spins opposed in none of the Mn–Ru pairs at 3.40 Å, all at 3.49 Å and all of the Ru–Ru pairs at 5.36 Å", "energy_meV_per_magnetic_atom": -117}, {"order": "Mn opposed to Ru (spins opposed in all of the Mn–Ru pairs at 3.40 Å, all at 3.49 Å and none of the Ru–Ru pairs at 5.36 Å)", "energy_meV_per_magnetic_atom": -110}, {"order": "parallel spins (0.5 μB on Ru)", "energy_meV_per_magnetic_atom": 0}]}, "ground_state": {"method": "r²SCAN", "program": "dft", "energy_above_hull_meV_per_atom": 140}, "notes_on_the_results": {"notes": ["By their coarse meshes of k-points, the list's energies can be several meV off.", "The crystal's relaxation began in space group C2/m with 12 atoms in the primitive cell, and didn't keep that symmetry.", "Spins are opposed in all of the Mn–Ru pairs at 3.40 Å and in none at 3.44 Å. The spins form alternating (100) layers, 0.9 to 1.8 Å apart.", "This is the lowest state found from 28 collinear starts. The list's distances and energies, per Mn or Ru atom, are from rougher runs with fewer k-points, on one structure close to the final one. With the two compared states relaxed and with the full k-points, this state lies 142 meV per Mn or Ru atom below parallel spins. The list leaves out further states, from −115 up. In the list, the states at −110 and 0 are metals.", "This order's structure is far from that of the state with which it's compared, and no relaxation from it ended with parallel spins, so their difference needn't be a coupling of the spins.", "Without a U, the gap in r²SCAN of a compound with moments on an open d shell can be several times too narrow.", "The ground state leaves out spin–orbit coupling, which is strong on Ru, and can change or remove the moments, and with them the order and any gap."]}}